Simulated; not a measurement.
{"formula": "K2CeUN4", "space_group": "P2/m", "property": "effective masses", "method": {"name": "r²SCAN without spin–orbit coupling or phonons, as the bare bands' conductivity masses, averaged over each edge's carriers at 300 K", "program": "The DFT code and BoltzTraP2 26.3.1"}, "notes": ["A carrier's mass is the harmonic mean over directions.", "The distance to the next band is the least at one k-point, among the states within 0.1 eV of the edge.", "In reality an actinide's 5f bands are much changed by spin–orbit coupling and by correlation, which are left out, so the figures for any edge that is made of them are only a rough guide.", "Coordinates of k are in the reciprocal axes of the conventional cell.", "The remaining notes are on the crystal's structure and ground state.", "In our tests against measurement, r²SCAN bound U₂N₃ too strongly, by 0.12 to 0.15 eV per atom, though it had UN's formation energy right.", "The gap in r²SCAN is typically 20 to 30% too narrow, by our tests.", "With spin–orbit coupling a gap in r²SCAN is usually too narrow, so it needn't be nearer the real one than the gap without."], "caution": "Some of these results are doubtful; see the notes after them.", "values": {"electron_mass_mₑ": 5.3, "electron_masses_by_direction_mₑ": {"at 8° from the normal to the ab plane": 4.7, "along b": 5.1, "at 8° from a": 6.6}, "electron_density_of_states_mass_mₑ": 4.9, "effective_density_of_conduction_states_at_300_K_per_cm3": 2.7e+20, "conduction_bottom_at": "zone-boundary point k = (0, 0, 0.5)", "distance_to_the_next_conduction_band_eV": 0.17, "hole_mass_mₑ": 1.5, "hole_masses_by_direction_mₑ": {"at 14° from a": 0.63, "along b": 3.3, "at 14° from the normal to the ab plane": 6.0}, "hole_density_of_states_mass_mₑ": 2.1, "effective_density_of_valence_states_at_300_K_per_cm3": 7.5e+19, "valence_top_at": "Γ", "distance_to_the_next_valence_band_eV": 0.4}, "structure": {"cell": {"a": 6.127, "b": 3.595, "c": 6.648, "beta": 107.46}, "sites": [["K", "1a", 0, 0, 0], ["K", "1e", 0.5, 0.5, 0], ["Ce", "1f", 0, 0.5, 0.5], ["U", "1g", 0.5, 0, 0.5], ["N", "2m", 0.2513, 0, 0.6606], ["N", "2n", 0.2931, 0.5, 0.3365]], "relaxed_in": "r²SCAN", "starting_structure": "a calculated one from the Alexandria database"}, "ground_state": {"method": "r²SCAN", "program": "dft", "energy_above_hull_meV_per_atom": 0, "magnetic_order": "none"}, "notes_on_the_results": {"notes": ["HSE06 puts the conduction bottom at zone-boundary point k = (0, 0.5, 0.5), so the electrons' masses may differ from these.", "The gap of these bands, 1.28 eV, is well under HSE06's with spin–orbit coupling, 2.31, so their edges may be other states than the real ones, or have other shapes.", "The conduction band may be cerium's 4f, which r²SCAN misplaces."], "on_the_method": {"known_error": "We have no test on bands as narrow as its electrons', whose masses depend strongly on the functional, and whose real carriers often hop as small polarons."}}, "run_times": {"this_property": ["r²SCAN single point with band energies (8 atoms, 72 k-points, bands at 113 k-points): 9 s on 4 vCPUs (AMD EPYC).", "r²SCAN single point with band energies, 4 runs (8 atoms, 72 k-points): from 3 s (bands at 264 k-points) to 10 s (bands at 296 k-points) on 16 vCPUs, summing to 24 s.", "BoltzTraP2, band interpolation and Boltzmann transport (8 atoms, 7 bands, 633 irreducible k-points): 11 s on 4 vCPUs (AMD EPYC).", "Together these used 7.7 vCPU-minutes."]}}